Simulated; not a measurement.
{"formula": "NbI2Br2", "space_group": "Immm", "property": "relaxed structure and formation energy", "method": {"name": "r²SCAN+rVV10", "program": "dft", "known_error": "On crystals of molecules or chains in our tests, it missed measured formation enthalpies by 0.07 eV per atom and volumes by 3% on average. Its competing phases and elements may have used any of our builds. Put on one zero, their energies agreed within 0.13 meV per atom in nine of ten, but about one magnetic run in fifty ended in another state."}, "notes": ["A learned potential took the relaxation's first steps, and DFT finished it. No distortion of lower symmetry was looked for, except any that an order of spins or orbitals brings, so the crystal may be unstable against one.", "The values with spin–orbit coupling rest on a further run, with no atom moved. All the others leave it out.", "The hull is built from a list of measured and predicted phases of these elements, in the same method. Most of those were relaxed by a learned potential and then loosely by DFT, which in a few left the potential's cell as it was.", "In our tests the cohesive energies of 22 transition metals missed by 0.4 eV per atom on average, and a compound carries its elements' errors in proportion.", "A label such as I1 counts that element's sites, in the structure's order.", "The formation energy is relative to bcc Nb, solid I₂ and solid Br₂.", "Our list of phases has no other structure of this formula, so none was compared."], "caution": "Some of these results are doubtful; see the notes after them.", "structure": {"cell": {"a": 7.612, "b": 8.548, "c": 10.008}, "sites": [["Nb", "4e", 0.2105, 0, 0], ["I", "4i", 0, 0, 0.2241], ["I", "4j", 0.5, 0, 0.1922], ["Br", "8n", 0.2377, 0.2887, 0]], "relaxed_in": "r²SCAN+rVV10", "before_relaxation": {"source": "a calculated one from the Open Quantum Materials Database", "space_group": "Immm", "cell": {"a": 7.682, "b": 8.899, "c": 10.595}, "sites": [["Nb", "4e", 0.2111, 0, 0], ["I", "4i", 0, 0, 0.2125], ["I", "4j", 0.5, 0, 0.1806], ["Br", "8n", 0.2369, 0.2797, 0]]}}, "values": {"formation_energy_eV_per_atom": -0.835, "energy_above_hull_meV_per_atom": 0, "cohesive_energy_eV_per_atom": 3.36, "band_gap_eV": 1.04, "gap_is_direct": false, "least_direct_gap_eV": 1.07, "density_g_per_cm3": 5.17, "volume_Å3_per_atom": 32.56, "magnetic_order": "none", "formation_energy_with_spin_orbit_eV_per_atom": -0.827, "band_gap_with_spin_orbit_eV": 1.0, "least_direct_gap_with_spin_orbit_eV": 1.0, "dimensions_of_bonding": 1, "is_polar": false, "nearest_neighbours_Å": {"Nb–Br": 2.48, "Nb–I": 2.76}, "neighbours": {"Nb": "2 Br at 2.48 Å (170° apart), 4 I (2 at 2.76 and 2 at 2.93 Å) and 1 Nb at 3.20 Å [NbBr₂I₄ octahedron, angles 82 to 109°]", "I1": "2 Nb at 2.76 Å (71° apart)", "I2": "2 Nb at 2.93 Å (98° apart)", "Br": "1 Nb at 2.48 Å"}, "lowest_mixture_of_other_formulas": [{"formula": "NbI5", "space_group": "P-1", "share_of_atoms": 0.48, "formation_energy_eV_per_atom": -0.526, "structure_is_from": "the Materials Project"}, {"formula": "NbBr4", "space_group": "C2/m", "share_of_atoms": 0.3, "formation_energy_eV_per_atom": -1.057, "structure_is_from": "the Materials Project"}, {"formula": "Nb3Br8", "space_group": "R-3m", "share_of_atoms": 0.22, "formation_energy_eV_per_atom": -1.123, "structure_is_from": "the Materials Project"}], "energy_above_that_mixture_meV_per_atom": -18}, "notes_on_the_results": {"notes": ["Through its 4 I and 2 Br, Nb shares edges with 2 Nb.", "The strongest bonds, judged by their lengths, form chains, and the shortest contact between those is Br–Br at 3.61 Å.", "The relaxed crystal is itself among the listed phases, one from OQMD.", "No lower state came from starting with parallel or opposed spins.", "The band gap is indirect, from a point near k = (0.12, 0.21, 0.5) to Γ. The least direct gap lies at a point near k = (0, 0.18, 0). Here k is in the reciprocal axes of the conventional cell.", "At its size, the gap in r²SCAN+rVV10 is typically 20 to 40% too narrow, by our tests, and can be under half the real one."]}, "run_times": {"relaxation_and_ground_state": ["The learned potential PET-MAD, first guess at the structure, which DFT may not use (10 atoms): 14 s on 4 vCPUs (AMD EPYC).", "r²SCAN+rVV10 single point, 4 runs (10 atoms, 3×3×3 k-mesh): from 7 s (spin-polarised) to 9 s (spin-polarised, light settings) on 4 vCPUs, summing to 32 s.", "r²SCAN+rVV10 relaxation (10 atoms, 3×3×3 k-mesh, 7 steps): 21 s on 4 vCPUs (Intel Xeon).", "r²SCAN+rVV10 relaxation (10 atoms, 5×5×5 k-mesh, 5 steps): 6 s on 16 vCPUs (AMD EPYC).", "r²SCAN+rVV10 single point with band energies (10 atoms, 3×3×3 k-mesh, bands at 55 k-points): 6 s on 16 vCPUs (Intel Xeon).", "r²SCAN+rVV10 single point with band energies, 2 runs (10 atoms, 3×3×3 k-mesh): 7 s (bands at 7 k-points) and 15 s (bands at 20 k-points) on 4 vCPUs (Intel Xeon).", "r²SCAN+rVV10+SOC single point with band energies (10 atoms, 3×3×3 k-mesh, bands at 12 k-points): 13 s on 16 vCPUs (Intel Xeon).", "Together these used 13 vCPU-minutes."]}}